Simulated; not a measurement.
{"formula": "Co4Ni8Pt", "space_group": "C2/m", "property": "orbital make-up of the electronic states", "method": {"name": "r²SCAN, with Löwdin's projections of the states", "program": "our DFT code", "known_error": "In our tests on 61 crystals, our DFT code and VASP agreed within 0.05 eV on a centre and 1 point on a share nine times in ten, but another choice of orbitals often changes a share by 10 to 60% of itself, and typically moves a centre by 0.1 eV, or by 0.3 for an early metal's d and 0.7 for a metal's p."}, "notes": ["Our DFT code projects the states on free atoms' orbitals, made orthogonal by Löwdin's method, and our own script averages over energy, so counts and shares are approximate.", "A shell's centre is the mean energy of the middle 80% of its filled states, over all its element's atoms, and its marks are the means around their 10% and 90% points. Its count includes its share of the bonds, so a formally empty shell has one too.", "Energies are from the Fermi level, and states are counted down to −12 eV. A shell may have gaps between its marks, so its centre is a mean and needn't be a level. Weight in a distant band can pull a mark far out, and the centre too.", "Densities of states are of both spins, and are converged to about 5%, except beside narrow peaks and in dips. Those at the Fermi level are averaged over about 0.1 eV, so beside a steep edge they take in its tail.", "The rest of the states lies in shells that aren't named, such as most elements' outer s, or in no orbital, as between the atoms. Most metals' empty p shells aren't projected on, so their neighbours' counts and shares take in part of that weight.", "These states are calculated without spin–orbit coupling, which would split Pt 5d.", "The remaining notes are on the crystal's structure and ground state.", "r²SCAN puts the magnetic metals Cr, Fe and Co too low in energy beside many of their compounds, so one that has been made can seem unstable, most of all where that element is among its competing phases.", "r²SCAN can give a metal moments that are too large, or that the real one lacks, and can choose the wrong order."], "values": {"filled_shells": {"Co 3d": {"electrons_per_atom": 7.7, "centre_eV": -2.92, "lower_mark_eV": -5.0, "upper_mark_eV": -0.8}, "Ni 3d": {"electrons_per_atom": 8.8, "centre_eV": -2.37, "lower_mark_eV": -4.4, "upper_mark_eV": -0.9}, "Pt 5d": {"electrons_per_atom": 9.0, "centre_eV": -4.26, "lower_mark_eV": -6.1, "upper_mark_eV": -1.2}}, "states_at_the_fermi_level_per_eV_per_atom": 0.97, "mean_states_per_eV_per_atom_in_ranges_from_the_fermi_level": {"−1.5 to 0 eV": 1.48, "−0.3 to 0 eV": 0.97, "0 to 0.3 eV": 1.04, "0 to 1.5 eV": 0.86}, "shares_at_the_fermi_level_percent": {"Ni 3d": 55, "Co 3d": 32, "Pt 5d": 4, "the rest": 9}, "states_at_the_fermi_level_per_eV_per_atom_of_its_element": {"Co 3d": 0.99, "Ni 3d": 0.87, "Pt 5d": 0.53}}, "structure": {"cell": {"a": 7.892, "b": 3.502, "c": 10.391, "beta": 93.87}, "sites": [["Co", "4i", 0.1549, 0, 0.5368], ["Co", "4i", 0.3821, 0, 0.8376], ["Ni", "4i", 0.0791, 0, 0.7621], ["Ni", "4i", 0.2301, 0, 0.3133], ["Ni", "4i", 0.3056, 0, 0.0862], ["Ni", "4i", 0.4614, 0, 0.6136], ["Pt", "2a", 0, 0, 0]], "relaxed_in": "r²SCAN", "starting_structure": "a calculated one from the Alexandria database"}, "ground_state": {"method": "r²SCAN", "program": "our DFT code", "energy_above_hull_meV_per_atom": 34, "magnetic_order": "ferromagnetic"}, "notes_on_the_results": {"notes": ["Within 1.5 eV of the Fermi level the density of states, per eV and atom and averaged over about 0.1 eV, is highest (2.77) at −1.30 eV. Within 1.5 eV of the Fermi level it is lowest (0.29) at the upper end of that range."]}, "run_times": {"this_property": ["Our DFT code, r²SCAN single point with density of states (13 atoms, 484 k-points, 3,087-point k-mesh for the density of states, spin-polarised): 2.6 min on 16 vCPUs (AMD EPYC)."]}}